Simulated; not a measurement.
{"material": "amorphous Ti₀.₈B₀.₂O₁.₆₃N₀.₁₈ on monolayer WS₂", "family": "amorphous insulators on monolayer channels", "design": {"channel": "WS2", "host": "Ti", "guest": "B", "share": 0.2, "nitrogen": 0.1}, "what": "one periodic stack of amorphous Ti₀.₈B₀.₂O₁.₆₃N₀.₁₈ and monolayer WS₂, with two interfaces", "formula": "Ti36W12B9H8N9O76S24", "method": "A stack is periodic, with one perfect trigonal prismatic sheet of 12 formula units between the two faces of a film of the insulator. The film was melted and quenched alone by the learned potential PET-MAD, with every mass set to 25 u, and four hydrogens on each face, which extra anions balance (two H₂O in an oxide). Restraints kept it within 21 Å, the anions apart, and each hydrogen on an anion near its face. That potential, with D3's dispersion, laid the sheet on the film and set the stack's height. Then r²SCAN+rVV10 relaxed its atoms for up to about eight steps at Γ, and r²SCAN at one other k-point lined up the sheet and the film's middle by the potentials at their atoms. The insulator's edges are medians over 6 cells of the glass alone, which PET-MAD quenched and r²SCAN relaxed. They are from PBE0 with 1/ε∞ of exact exchange, in one snapshot of PET-MAD's zero-point and 300 K vibrations. The sheet is cut from the 2H crystal, as r²SCAN+rVV10 relaxes that. Its edges are the free sheet's in HSE06, each moved as spin–orbit coupling moves r²SCAN's. The code is our DFT code, but for the crystal, the spin–orbit shifts and the glass's ε∞, which are VASP's.", "check_against_measurements": {"summary": "This method failed its check, against 20 barriers for holes by photoemission on MoS₂ and WS₂ of one or more layers. A change of insulator was 1.31 eV off (root mean square), where 0.5 was allowed and predicting no change gives 1.28. The values were 1.0 eV off, and the worst, one each of TiO₂ and ZnO, 2.5 eV. Three changes of channel on silica were 0.95 eV off, against 0.57. Six conduction edges by internal photoemission were from 0.4 eV too low to 1.4 eV too high. These figures are from before hydrogen was tethered to the anions in the melt. The channel's gap, which the barrier for electrons subtracts, is unchecked, as are the density, the permittivity and the bonds.", "properties": {}}, "caveats": ["The barriers rest on the dipoles of the film's faces, which the potential and the assumed amount of hydrogen set, and the standard errors leave that out. The potential feels no long-range field, and nothing keeps a film unpolarised. So a stack's barriers are for the film's middle, between faces whose own can differ by 2 eV. An insulator that is grown on a sheet may meet it quite differently, and its screening of the sheet's gap isn't included.", "A stack has a gap if r²SCAN gives it over 0.3 eV at its one k-point. The others are averaged in, and the mean is unsound if they are the majority.", "By our own rule, a cell is partly crystallised if its cations' strongest Bragg peak is over half a perfect crystal's. Glassy ones have 0.15 to 0.4 of it, and some lie between.", "The hybrid's gaps of these glasses can miss those of real films by about 2 eV either way. Silica's is 9.9 eV against a measured 8.9 (Afanas'ev and Stesmans, 2000).", "The quick quench leaves defects in some films, such as molecules of water, or silicon with under four anions."], "this_stack": {"electron_barrier_ev": 0.237, "hole_barrier_ev": 1.897, "r2scan_gap_at_one_k_point_ev": 1.488}, "mean_of_all_stacks": {"electron_barrier_ev": 0.033, "hole_barrier_ev": 2.101, "percent_with_a_gap": 100.0}, "partly_crystallised": false, "strongest_bragg_peak_of_the_cations": 0.211, "closest_pair_across_without_hydrogen": {"atoms": "S–O", "angstrom": 2.95}, "hydrogens_on_no_anion": 0, "oxygens_with_two_or_more_hydrogens": 0, "quench_ps": 14.4, "structure_from_learned_potential": {"lattice_angstrom": [[10.97, 0.0, 0.0], [-5.485, 9.5, 0.0], [0.0, 0.0, 26.408]], "sites_fractional": [["W", 0.1716, 0.6615, 0.0559], ["S", 0.838, 0.328, 0.9974], ["S", 0.8385, 0.3275, 0.1153], ["W", 0.3384, 0.994, 0.0556], ["S", 0.0034, 0.659, 0.9976], ["S", 0.0056, 0.6615, 0.1153], ["W", 0.1716, 0.1609, 0.0555], ["S", 0.8385, 0.8271, 0.9969], ["S", 0.8385, 0.8276, 0.1151], ["W", 0.339, 0.4943, 0.0555], ["S", 0.0046, 0.1609, 0.9967], ["S", 0.0052, 0.1607, 0.1146], ["W", 0.5047, 0.8273, 0.056], ["S", 0.171, 0.4939, 0.9969], ["S", 0.1718, 0.4946, 0.1143], ["W", 0.5058, 0.3277, 0.0551], ["S", 0.1709, 0.9937, 0.9967], ["S", 0.1717, 0.9949, 0.1147], ["W", 0.6713, 0.6607, 0.056], ["S", 0.3379, 0.3275, 0.9962], ["S", 0.3398, 0.3276, 0.1138], ["W", 0.8377, 0.9938, 0.0559], ["S", 0.5051, 0.661, 0.9966], ["S", 0.504, 0.6601, 0.1151], ["W", 0.671, 0.1603, 0.0561], ["S", 0.3378, 0.8269, 0.9966], ["S", 0.3379, 0.8278, 0.115], ["W", 0.8376, 0.4941, 0.0567], ["S", 0.5054, 0.1604, 0.9964], ["S", 0.5044, 0.1615, 0.1148], ["W", 0.0047, 0.827, 0.056], ["S", 0.6732, 0.4951, 0.9966], ["S", 0.6705, 0.4939, 0.1152], ["W", 0.0045, 0.3268, 0.056], ["S", 0.6713, 0.9941, 0.9968], ["S", 0.6714, 0.9942, 0.1153], ["O", 0.953, 0.6369, 0.5614], ["Ti", 0.1266, 0.7297, 0.5921], ["Ti", 0.2703, 0.5194, 0.5556], ["O", 0.8909, 0.1698, 0.7363], ["O", 0.6556, 0.2578, 0.7813], ["O", 0.6049, 0.6587, 0.7911], ["O", 0.1854, 0.474, 0.2819], ["O", 0.6866, 0.8987, 0.7239], ["Ti", 0.3645, 0.5157, 0.6567], ["O", 0.6527, 0.5595, 0.3947], ["B", 0.9827, 0.3129, 0.4008], ["O", 0.3129, 0.4577, 0.8039], ["O", 0.1378, 0.0981, 0.7945], ["Ti", 0.2273, 0.5574, 0.7774], ["O", 0.4538, 0.3947, 0.6406], ["O", 0.0353, 0.1945, 0.3006], ["O", 0.0251, 0.7641, 0.6511], ["O", 0.7976, 0.8045, 0.4368], ["N", 0.491, 0.012, 0.4587], ["Ti", 0.1869, 0.7835, 0.3818], ["O", 0.6453, 0.8154, 0.5239], ["Ti", 0.2497, 0.8856, 0.7048], ["Ti", 0.822, 0.4907, 0.5263], ["B", 0.7649, 0.5027, 0.2539], ["O", 0.7923, 0.1447, 0.2882], ["B", 0.6916, 0.6468, 0.3503], ["O", 0.5606, 0.4084, 0.8317], ["Ti", 0.8797, 0.7143, 0.4102], ["O", 0.9759, 0.1394, 0.5582], ["O", 0.2039, 0.383, 0.6114], ["Ti", 0.7323, 0.4189, 0.8237], ["O", 0.4919, 0.5343, 0.7161], ["O", 0.3548, 0.6831, 0.5132], ["Ti", 0.5306, 0.7333, 0.7335], ["B", 0.4299, 0.294, 0.5042], ["O", 0.758, 0.119, 0.5213], ["O", 0.4579, 0.7038, 0.6682], ["B", 0.554, 0.9864, 0.4152], ["O", 0.769, 0.3925, 0.2771], ["O", 0.4413, 0.5961, 0.4389], ["N", 0.5975, 0.7013, 0.3429], ["O", 0.8298, 0.8394, 0.5818], ["O", 0.5663, 0.0499, 0.3676], ["N", 0.499, 0.1447, 0.3004], ["Ti", 0.5905, 0.1352, 0.5098], ["O", 0.1428, 0.7068, 0.7317], ["N", 0.8816, 0.9343, 0.8025], ["B", 0.0235, 0.9642, 0.7982], ["O", 0.6752, 0.9699, 0.6167], ["O", 0.9467, 0.4626, 0.6833], ["O", 0.3209, 0.9365, 0.3474], ["O", 0.8298, 0.7014, 0.3397], ["O", 0.1146, 0.4328, 0.4054], ["O", 0.6754, 0.5486, 0.5277], ["O", 0.4131, 0.0071, 0.735], ["Ti", 0.469, 0.4569, 0.787], ["O", 0.3649, 0.3411, 0.5364], ["Ti", 0.0707, 0.1841, 0.6208], ["O", 0.6826, 0.3279, 0.3779], ["O", 0.8816, 0.5955, 0.2276], ["O", 0.1797, 0.6001, 0.5906], ["Ti", 0.4987, 0.0023, 0.6265], ["Ti", 0.7659, 0.9715, 0.5596], ["O", 0.4682, 0.3259, 0.4553], ["O", 0.7418, 0.3552, 0.5866], ["N", 0.0307, 0.8349, 0.7934], ["N", 0.244, 0.7377, 0.4425], ["O", 0.0483, 0.4111, 0.7741], ["O", 0.2022, 0.3231, 0.2057], ["O", 0.1832, 0.0085, 0.7023], ["O", 0.7047, 0.6315, 0.6265], ["Ti", 0.3821, 0.2416, 0.5949], ["O", 0.1657, 0.6417, 0.8319], ["Ti", 0.7888, 0.3172, 0.6453], ["Ti", 0.3467, 0.844, 0.4988], ["O", 0.0877, 0.786, 0.8948], ["O", 0.3005, 0.6385, 0.3601], ["Ti", 0.9562, 0.2634, 0.5077], ["O", 0.6042, 0.8975, 0.4182], ["Ti", 0.2239, 0.1655, 0.7344], ["Ti", 0.9534, 0.6149, 0.718], ["Ti", 0.7191, 0.2517, 0.3207], ["Ti", 0.881, 0.8079, 0.6487], ["O", 0.0678, 0.8347, 0.408], ["Ti", 0.7868, 0.0572, 0.6856], ["Ti", 0.4165, 0.6144, 0.3117], ["O", 0.2957, 0.1785, 0.2668], ["O", 0.4562, 0.1985, 0.532], ["Ti", 0.6117, 0.7376, 0.4156], ["Ti", 0.5542, 0.1944, 0.7258], ["O", 0.7958, 0.3766, 0.879], ["B", 0.4541, 0.0371, 0.3391], ["O", 0.4504, 0.5884, 0.5853], ["Ti", 0.644, 0.6692, 0.5607], ["O", 0.1415, 0.2445, 0.6959], ["Ti", 0.2717, 0.5778, 0.4469], ["O", 0.397, 0.7344, 0.7698], ["O", 0.9264, 0.9971, 0.6592], ["O", 0.694, 0.3158, 0.484], ["O", 0.6786, 0.381, 0.6887], ["O", 0.0587, 0.6361, 0.342], ["Ti", 0.0311, 0.3425, 0.7108], ["B", 0.9195, 0.206, 0.3115], ["O", 0.3113, 0.8593, 0.643], ["N", 0.927, 0.3082, 0.3504], ["B", 0.3959, 0.1638, 0.2818], ["Ti", 0.2139, 0.3113, 0.2731], ["Ti", 0.6317, 0.5144, 0.6789], ["Ti", 0.6525, 0.4067, 0.4307], ["N", 0.8062, 0.6811, 0.7144], ["O", 0.2148, 0.8466, 0.5406], ["O", 0.1968, 0.1286, 0.6077], ["O", 0.9269, 0.222, 0.4395], ["O", 0.8951, 0.5299, 0.7794], ["O", 0.9414, 0.4081, 0.5223], ["O", 0.4537, 0.142, 0.6309], ["O", 0.4907, 0.9851, 0.5585], ["Ti", 0.803, 0.7411, 0.7878], ["Ti", 0.11, 0.5059, 0.3371], ["O", 0.9208, 0.242, 0.6441], ["Ti", 0.014, 0.6989, 0.8351], ["O", 0.3861, 0.4339, 0.3031], ["O", 0.1744, 0.42, 0.4989], ["O", 0.4187, 0.2791, 0.745], ["O", 0.8436, 0.561, 0.4539], ["O", 0.6492, 0.5188, 0.2537], ["O", 0.2282, 0.5038, 0.7066], ["O", 0.4499, 0.7165, 0.2537], ["O", 0.8133, 0.63, 0.8418], ["N", 0.6556, 0.1366, 0.6774], ["H", 0.5657, 0.4549, 0.2726], ["H", 0.5458, 0.79, 0.2485], ["H", 0.1882, 0.3979, 0.1932], ["H", 0.8737, 0.6738, 0.2153], ["H", 0.7773, 0.3729, 0.9148], ["H", 0.2455, 0.7162, 0.8494], ["H", 0.856, 0.0102, 0.7972], ["H", 0.0961, 0.8681, 0.9112]]}, "structure_after_r2scan": {"lattice_angstrom": [[10.97, 0.0, 0.0], [-5.485, 9.5, 0.0], [0.0, 0.0, 26.408]], "sites_fractional": [["W", 0.1797, 0.6491, 0.0543], ["S", 0.8461, 0.3149, 0.9957], ["S", 0.8466, 0.3146, 0.1142], ["W", 0.3471, 0.9818, 0.0544], ["S", 0.0121, 0.6471, 0.9953], ["S", 0.0137, 0.6487, 0.1142], ["W", 0.1801, 0.1492, 0.0546], ["S", 0.8467, 0.8149, 0.995], ["S", 0.8465, 0.8148, 0.114], ["W", 0.3473, 0.4817, 0.0543], ["S", 0.0133, 0.1483, 0.995], ["S", 0.0129, 0.1479, 0.1139], ["W", 0.5131, 0.8148, 0.0544], ["S", 0.18, 0.4818, 0.995], ["S", 0.1802, 0.483, 0.1131], ["W", 0.5135, 0.315, 0.0542], ["S", 0.18, 0.9825, 0.9956], ["S", 0.1801, 0.982, 0.1139], ["W", 0.6799, 0.6483, 0.0545], ["S", 0.3468, 0.3151, 0.9948], ["S", 0.3481, 0.3153, 0.1136], ["W", 0.8467, 0.9817, 0.0544], ["S", 0.5136, 0.6484, 0.9949], ["S", 0.5132, 0.6482, 0.1139], ["W", 0.6795, 0.1477, 0.0547], ["S", 0.3466, 0.8151, 0.9948], ["S", 0.3467, 0.8152, 0.1139], ["W", 0.8467, 0.4819, 0.055], ["S", 0.5136, 0.1482, 0.9949], ["S", 0.5132, 0.1484, 0.114], ["W", 0.013, 0.8144, 0.0546], ["S", 0.6806, 0.482, 0.9951], ["S", 0.6794, 0.4815, 0.1141], ["W", 0.0133, 0.3146, 0.0545], ["S", 0.6799, 0.9816, 0.9951], ["S", 0.6797, 0.9811, 0.114], ["O", 0.9537, 0.6433, 0.56], ["Ti", 0.1242, 0.7356, 0.5916], ["Ti", 0.2678, 0.5256, 0.5552], ["O", 0.8991, 0.1761, 0.7367], ["O", 0.6602, 0.2676, 0.7826], ["O", 0.6035, 0.6652, 0.792], ["O", 0.1745, 0.461, 0.2845], ["O", 0.6867, 0.9057, 0.7251], ["Ti", 0.3638, 0.5196, 0.6562], ["O", 0.6473, 0.5548, 0.3911], ["B", 0.9723, 0.3137, 0.4016], ["O", 0.3118, 0.4651, 0.8048], ["O", 0.1375, 0.1014, 0.7923], ["Ti", 0.2263, 0.5642, 0.7785], ["O", 0.4531, 0.4015, 0.6412], ["O", 0.0251, 0.1806, 0.299], ["O", 0.0195, 0.7663, 0.6509], ["O", 0.7745, 0.7954, 0.4387], ["N", 0.4907, 0.0162, 0.4584], ["Ti", 0.1738, 0.7946, 0.3836], ["O", 0.6388, 0.8224, 0.5258], ["Ti", 0.257, 0.8943, 0.7061], ["Ti", 0.8195, 0.4941, 0.5262], ["B", 0.7612, 0.5007, 0.2582], ["O", 0.7824, 0.134, 0.291], ["B", 0.6881, 0.6455, 0.348], ["O", 0.5651, 0.4187, 0.8317], ["Ti", 0.8681, 0.7174, 0.4116], ["O", 0.9742, 0.146, 0.5592], ["O", 0.2032, 0.389, 0.6113], ["Ti", 0.7379, 0.4296, 0.825], ["O", 0.4918, 0.5397, 0.7172], ["O", 0.3505, 0.6852, 0.5111], ["Ti", 0.5313, 0.7388, 0.734], ["B", 0.4294, 0.2966, 0.5036], ["O", 0.7578, 0.1258, 0.5217], ["O", 0.4603, 0.708, 0.6683], ["B", 0.5431, 0.982, 0.414], ["O", 0.7613, 0.3814, 0.2742], ["O", 0.4322, 0.5838, 0.4409], ["N", 0.5885, 0.6929, 0.3404], ["O", 0.8251, 0.8456, 0.5822], ["O", 0.5596, 0.0493, 0.367], ["N", 0.4923, 0.1444, 0.2999], ["Ti", 0.5894, 0.1388, 0.5098], ["O", 0.1456, 0.7138, 0.7315], ["N", 0.8823, 0.941, 0.8059], ["B", 0.0219, 0.9691, 0.7975], ["O", 0.6758, 0.9799, 0.6185], ["O", 0.9471, 0.4734, 0.684], ["O", 0.3139, 0.9426, 0.349], ["O", 0.8298, 0.7114, 0.3411], ["O", 0.0876, 0.4465, 0.4109], ["O", 0.6755, 0.554, 0.5285], ["O", 0.4181, 0.016, 0.7368], ["Ti", 0.4684, 0.4634, 0.7879], ["O", 0.3656, 0.3455, 0.5357], ["Ti", 0.07, 0.188, 0.621], ["O", 0.6882, 0.3273, 0.3778], ["O", 0.8801, 0.6022, 0.2355], ["O", 0.178, 0.6064, 0.5909], ["Ti", 0.5011, 0.0114, 0.6267], ["Ti", 0.7617, 0.978, 0.5604], ["O", 0.4685, 0.3277, 0.4548], ["O", 0.744, 0.3629, 0.5869], ["N", 0.0266, 0.8378, 0.7906], ["N", 0.2433, 0.7443, 0.4403], ["O", 0.0459, 0.4217, 0.7732], ["O", 0.1975, 0.3238, 0.205], ["O", 0.1857, 0.0127, 0.7008], ["O", 0.706, 0.6359, 0.6258], ["Ti", 0.3831, 0.2492, 0.5944], ["O", 0.1638, 0.6495, 0.8325], ["Ti", 0.7908, 0.3265, 0.6463], ["Ti", 0.3437, 0.8467, 0.4977], ["O", 0.0916, 0.8072, 0.8928], ["O", 0.2959, 0.614, 0.3637], ["Ti", 0.9577, 0.2689, 0.5069], ["O", 0.5751, 0.8793, 0.4159], ["Ti", 0.2265, 0.1706, 0.733], ["Ti", 0.9565, 0.628, 0.7185], ["Ti", 0.7106, 0.2435, 0.3193], ["Ti", 0.8779, 0.8129, 0.6493], ["O", 0.0559, 0.842, 0.4126], ["Ti", 0.7885, 0.0654, 0.6873], ["Ti", 0.4063, 0.5968, 0.3112], ["O", 0.2834, 0.1661, 0.2641], ["O", 0.4541, 0.2009, 0.5319], ["Ti", 0.593, 0.725, 0.4132], ["Ti", 0.5587, 0.2043, 0.7275], ["O", 0.8179, 0.3967, 0.8773], ["B", 0.4477, 0.0398, 0.3393], ["O", 0.4483, 0.5933, 0.5851], ["Ti", 0.6427, 0.6758, 0.5606], ["O", 0.1454, 0.2518, 0.6952], ["Ti", 0.265, 0.5784, 0.4452], ["O", 0.3947, 0.74, 0.7685], ["O", 0.9273, 0.0047, 0.6591], ["O", 0.6921, 0.3197, 0.4845], ["O", 0.6779, 0.3885, 0.6894], ["O", 0.0644, 0.6455, 0.3423], ["Ti", 0.0344, 0.3526, 0.7102], ["B", 0.9141, 0.198, 0.3119], ["O", 0.3148, 0.8689, 0.6437], ["N", 0.9294, 0.3056, 0.3493], ["B", 0.3863, 0.1575, 0.2801], ["Ti", 0.2027, 0.3008, 0.2722], ["Ti", 0.633, 0.5236, 0.6795], ["Ti", 0.6519, 0.4064, 0.4289], ["N", 0.8015, 0.6899, 0.7145], ["O", 0.2158, 0.8538, 0.5407], ["O", 0.1978, 0.1352, 0.6072], ["O", 0.9236, 0.2178, 0.4392], ["O", 0.8921, 0.54, 0.7792], ["O", 0.9394, 0.4128, 0.5201], ["O", 0.4574, 0.1521, 0.6305], ["O", 0.4913, 0.9904, 0.5588], ["Ti", 0.8011, 0.7482, 0.7891], ["Ti", 0.1056, 0.5055, 0.3391], ["O", 0.9231, 0.2524, 0.6454], ["Ti", 0.0145, 0.7098, 0.8358], ["O", 0.3762, 0.4178, 0.3032], ["O", 0.1718, 0.4208, 0.4993], ["O", 0.4198, 0.2858, 0.7463], ["O", 0.8374, 0.5625, 0.453], ["O", 0.647, 0.5193, 0.2629], ["O", 0.2284, 0.509, 0.707], ["O", 0.4267, 0.6944, 0.2526], ["O", 0.8151, 0.6412, 0.8431], ["N", 0.6592, 0.1469, 0.6787], ["H", 0.5596, 0.4452, 0.2769], ["H", 0.5187, 0.7726, 0.2449], ["H", 0.1953, 0.4068, 0.194], ["H", 0.8769, 0.6874, 0.2305], ["H", 0.8113, 0.3686, 0.9124], ["H", 0.2427, 0.7196, 0.8519], ["H", 0.8531, 0.0145, 0.8005], ["H", 0.111, 0.893, 0.9096]]}, "definitions": "The barrier for holes is the channel's valence edge less the insulator's, and that for electrons is the insulator's conduction edge less the channel's. By our own rule, the glass's valence edge passes over one filled level for every 20 anions, which in oxides usually puts it 0.2 to 0.7 eV under the highest, and with nitrogen can put it further. Its conduction edge passes over up to as many empty levels that are spread over fewer than ten atoms.", "run_times": ["r²SCAN and HSE06 on the channel in our DFT code, 2 runs (3 to 12 atoms): 22 to 28 s each on 16 vCPUs (AMD EPYC, Intel Xeon).", "melt, quench and vibrations of the glass with PET-MAD, 6 runs (112 atoms): 1,031 to 2,638 s each on 4 vCPUs (AMD EPYC, Intel Xeon).", "r²SCAN relaxation of the glass in our DFT code, 6 runs (112 atoms): 287 to 1,018 s each on 16 vCPUs (AMD EPYC, Intel Xeon).", "levels of the glass in our DFT code, once with HSE06 and twice with dielectric-dependent PBE0, 6 runs (112 atoms): 287 to 1,979 s each on 16 vCPUs (AMD EPYC, Intel Xeon).", "melt and quench of the film with PET-MAD, 16 runs (138 atoms): 1,077 to 2,976 s each on 4 vCPUs (AMD EPYC, Intel Xeon).", "relaxation of the sheet on the film with PET-MAD and D3, 16 runs (174 atoms): 330 to 951 s each on 4 vCPUs (AMD EPYC, Intel Xeon).", "r²SCAN+rVV10 relaxation of the stack in our DFT code, 16 runs (174 atoms): 72 to 234 s each on 16 vCPUs (AMD EPYC, Intel Xeon)."]}